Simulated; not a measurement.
{"formula": "Cs(NH3)2NH2", "space_group": "C222_1", "property": "relaxed structure and formation energy", "method": {"name": "r²SCAN+rVV10", "program": "dft", "known_error": "On molecular and organic crystals with hydrogen in our tests, none with a Hubbard U, it put 14 formation energies 0.1 eV per atom below their measured enthalpies, and made volumes 5% too small, on average. Its competing phases and elements may have used any of our builds. Put on one zero, their energies agreed within 0.13 meV per atom in nine of ten, but about one magnetic run in fifty ended in another state."}, "notes": ["A learned potential took the relaxation's first steps, and DFT finished it. No distortion of lower symmetry was looked for, except any that an order of spins or orbitals brings, so the crystal may be unstable against one.", "The hull is built from a list of measured and predicted phases of these elements, in the same method. Most of those were relaxed by a learned potential and then loosely by DFT, which in a few left the potential's cell as it was.", "The formation energy leaves out zero-point energy, which matters with so much hydrogen, and in our tests those of compounds rich in N–H bonds lay 0.06 to 0.19 eV per atom below their measured enthalpies.", "A label such as N1 counts that element's sites, in the structure's order.", "The formation energy is relative to bcc Cs, N₂ molecules and H₂ molecules.", "Our list of phases has no other structure of this formula, so none was compared.", "The gap in r²SCAN+rVV10 is typically 20 to 30% too narrow, by our tests."], "structure": {"cell": {"a": 7.051, "b": 10.128, "c": 7.305}, "sites": [["Cs", "4b", 0, 0.0419, 0.25], ["N", "4a", 0.6582, 0, 0], ["N", "8c", 0.2476, 0.3038, 0.4295], ["H", "8c", 0.0664, 0.4961, 0.8913], ["H", "8c", 0.1184, 0.3272, 0.4837], ["H", "8c", 0.2287, 0.3103, 0.2915], ["H", "8c", 0.2234, 0.294, 0.9598]], "relaxed_in": "r²SCAN+rVV10", "before_relaxation": {"source": "a guess, made by putting other elements into another crystal's structure, and relaxing or resizing it with learned potentials", "space_group": "C222_1", "cell": {"a": 7.409, "b": 10.368, "c": 7.177}, "sites": [["Cs", "4b", 0, 0.0457, 0.25], ["N", "4a", 0.6645, 0, 0], ["N", "8c", 0.2384, 0.3104, 0.4265], ["H", "8c", 0.0769, 0.4895, 0.8904], ["H", "8c", 0.1176, 0.3305, 0.4873], ["H", "8c", 0.2153, 0.3209, 0.2878], ["H", "8c", 0.2344, 0.2853, 0.9511]]}}, "values": {"formation_energy_eV_per_atom": -0.39, "energy_above_hull_meV_per_atom": 16, "cohesive_energy_eV_per_atom": 3.21, "band_gap_eV": 2.63, "gap_is_direct": true, "least_direct_gap_eV": 2.63, "density_g_per_cm3": 2.33, "volume_Å3_per_atom": 10.87, "magnetic_order": "none", "dimensions_of_bonding": 1, "is_polar": false, "nearest_neighbours_Å": {"N–H": 1.02, "Cs–N": 3.05}, "neighbours": {"Cs": "8 N at 3.05 to 3.44 Å", "N1": "2 H at 1.03 Å (102° apart) and 2 Cs at 3.05 Å (Cs–N–Cs 76°)", "N2": "3 H (2 at 1.02 and 1 at 1.04 Å) and 3 Cs (1 at 3.27, 1 at 3.33 and 1 at 3.44 Å)", "H1": "1 N at 1.03 Å, facing 1 N at 3.01 Å (N–H···N 111°, beyond van der Waals contact)", "H2": "1 N at 1.02 Å, facing 1 N at 2.62 Å (N–H···N 147°)", "H3": "1 N at 1.02 Å, facing 1 N at 2.89 Å (N–H···N 151°, beyond van der Waals contact)", "H4": "1 N at 1.04 Å, facing 1 N at 2.16 Å (N–H···N 175°)"}, "shortest_distances_of_other_pairs_Å": {"Cs–Cs": 3.75}, "lowest_mixture_of_other_formulas": [{"formula": "Cs(NH3)NH2", "space_group": "Pnma", "share_of_atoms": 0.667, "formation_energy_eV_per_atom": -0.427, "structure_is_from": "the Materials Project"}, {"formula": "NH3", "space_group": "P2_13", "share_of_atoms": 0.333, "formation_energy_eV_per_atom": -0.365, "structure_is_from": "the Materials Project"}], "energy_above_that_mixture_meV_per_atom": 16}, "notes_on_the_results": {"notes": ["The strongest bonds, judged by their lengths, form chains, and the shortest contact between those is N–H at 2.16 Å. Between atoms other than H it is N–N at 3.19 Å.", "No moments survive from a start with parallel spins.", "The band gap is direct, at Γ. The valence bands are as high at a point near k = (0.21, 0, 0), to within 0.01 eV. Here k is in the reciprocal axes of the conventional cell."]}, "run_times": {"relaxation_and_ground_state": ["The learned potential PET-MAD, first guess at the structure, which DFT may not use (24 atoms): 14 s on 4 vCPUs (AMD EPYC).", "r²SCAN+rVV10 single point (24 atoms, 36 k-points, spin-polarised): 18 s on 4 vCPUs (Intel Xeon).", "r²SCAN+rVV10 single point (24 atoms, 144 k-points): 8 s on 16 vCPUs (Intel Xeon).", "r²SCAN+rVV10 relaxation (24 atoms, 36 k-points, 11 steps): 21 s on 16 vCPUs (Intel Xeon).", "r²SCAN+rVV10 single point with band energies (24 atoms, 48 k-points, bands at 53 k-points): 7 s on 16 vCPUs (AMD EPYC).", "r²SCAN+rVV10 single point with band energies (24 atoms, 48 k-points, bands at 11 k-points): 12 s on 4 vCPUs (Intel Xeon).", "Together these used 13 vCPU-minutes."]}}